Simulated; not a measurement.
{"formula": "Zr6MoTe2", "space_group": "P-62m", "property": "a calculation that gave no result", "of": {"calculation": "magnetocrystalline anisotropy", "settings": {"functional": "r2SCAN", "self-consistent": false}}, "method": {"name": "magnetocrystalline anisotropy, for the crystal as relaxed in r²SCAN", "program": "dft"}, "caution": "The crystal's structure or ground state is in some doubt; see the notes after the results.", "structure": {"cell": {"a": 7.899, "c": 3.664}, "sites": [["Zr", "3f", 0.4052, 0, 0], ["Zr", "3g", 0.7496, 0, 0.5], ["Mo", "1a", 0, 0, 0], ["Te", "2d", "1/3", "2/3", 0.5]], "relaxed_in": "r²SCAN", "starting_structure": "a calculated one from the Open Quantum Materials Database"}, "ground_state": {"method": "r²SCAN", "program": "dft", "energy_above_hull_meV_per_atom": 41, "magnetic_order": "ferromagnetic", "kind_of_order_is_decided_in_this_method": false}, "notes_on_the_results": {"notes": ["The anisotropy is not settled, since the spins' response to spin–orbit coupling could not be solved.", "The remaining notes are on the crystal's structure and ground state.", "The magnetic order is undecided, since the lowest states are too close to rank with confidence. DFT often gives a metal weak moments that the real one lacks, so this one's may not be real."]}, "run_times": {"this_calculation": ["r²SCAN single point with force-theorem magnetic anisotropy, stopped by an error (9 atoms, 250 k-points, spin-polarised): 39 s on 16 vCPUs (AMD EPYC)."]}}